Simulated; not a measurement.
{"formula": "Ba2NbMoO6", "space_group": "Fm-3m", "property": "band gap and magnetic moments under pressure", "method": {"name": "r²SCAN+U (U = 2.7 eV on Mo), from cells of slightly less and more volume with the shape and atoms relaxed, at 0 K", "program": "dft", "known_error": "In our tests of r²SCAN on nine mostly stiff crystals without moments, the gap's dE/d ln V was on average 1.0 eV from the measured one and its dE/dP 7 meV per GPa, though a soft crystal's error per GPa can be many times that, and those tests say nothing of a magnet's slopes."}, "notes": ["The remaining notes are on the crystal's structure and ground state.", "The gap in r²SCAN+U may be too narrow, but a U on Mo or W can also open a gap in a crystal that is really a metal.", "r²SCAN+U can choose the wrong magnetic order, or give one to a crystal that really has none."], "caution": "The crystal's structure or ground state is in some doubt; see the notes after the results.", "structure": {"cell": {"a": 8.228}, "sites": [["Ba", "8c", 0.25, 0.25, 0.25], ["Nb", "4a", 0, 0, 0], ["Mo", "4b", 0.5, 0.5, 0.5], ["O", "24e", 0.2426, 0, 0]], "relaxed_in": "r²SCAN+U (U = 2.7 eV on Mo)", "starting_structure": "a calculated one from the Alexandria database"}, "values": {"gap_slope_with_pressure_meV_per_GPa": -28.7, "gap_slope_with_log_volume_eV": 4.78, "least_direct_gap_slope_with_log_volume_eV": 3.76, "log_moment_slope_with_log_volume": 0.34, "hydrostatic_bulk_modulus_GPa": 166}, "ground_state": {"method": "r²SCAN+U", "program": "dft", "energy_above_hull_meV_per_atom": 0, "band_gap_eV": 1.41, "magnetic_order": "antiferromagnetic"}, "notes_on_the_results": {"notes": ["With 2% less and more volume (steps of 0.02 in ln V), and the shape and atoms relaxed, in the same magnetic order, the pressure changes by +3.48 and −3.18 GPa, which is a bulk modulus of 166 GPa.", "The r²SCAN+U gap changes by −97 meV when squeezed and by +94 meV when stretched, so dE/d ln V is 4.78 eV and dE/dP is −28.7 meV per GPa.", "The least direct gap changes by −76 meV when squeezed and by +74 meV when stretched, so its dE/d ln V is 3.76 eV and its dE/dP is −22.6 meV per GPa.", "The integral of the spin density's size, which is 0.29 μB per atom, changes by −0.68% when squeezed and by +0.66% when stretched, so d ln m/d ln V is 0.34.", "The remaining notes are on the crystal's structure and ground state.", "The lowest calculated mixture of competing phases rests on the fitted energy of Mo, with which that metal's compounds are usually off by 0.1 eV for each of its atoms, and seldom by over 0.3. Alloys and other metal-rich compounds of Mo are left out in r²SCAN+U, and one of them might lower the mixture."]}, "run_times": {"this_property": ["r²SCAN+U relaxation in a fixed cell, 5 runs (20 atoms, 150 k-points, spin-polarised): from 8 s (2 steps) to 18 s (3 steps) on 16 vCPUs (AMD EPYC), summing to 61 s.", "r²SCAN+U single point with band energies, 3 runs (20 atoms, 150 k-points, bands at 17 k-points, spin-polarised): 10 to 11 s each on 16 vCPUs (AMD EPYC), summing to 32 s.", "Together these used 25 vCPU-minutes."]}}